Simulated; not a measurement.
{"formula": "RbNpF6", "space_group": "R-3", "property": "orbital make-up of the electronic states", "method": {"name": "r²SCAN+U (U = 1 eV on Np), with Löwdin's projections of the states", "program": "dft", "known_error": "We haven't tested it with a U on an f shell, and without a U another choice of orbitals often changes a share by 10 to 60% of itself, and typically moves a centre by 0.1 eV, or by 0.3 for an early metal's d and 0.7 for a metal's p."}, "notes": ["The DFT code projects the states on free atoms' orbitals, made orthogonal by Löwdin's method, and our own script averages over energy, so counts and shares are approximate.", "A shell's centre is the mean energy of the middle 80% of its filled states, over all its element's atoms, and its marks are the means around their 10% and 90% points. Its count includes its share of the bonds, so a formally empty shell has one too.", "What a shell has below the lowest energy that is counted, as in the 2s bands of N, O and F, is left out, so its count can be short.", "Energies are from the valence-band top, and states are counted down to −12 eV, or −17 for Rb 4p. A shell may have gaps between its marks, so its centre is a mean and needn't be a level. Weight in a distant band can pull a mark far out, and the centre too.", "The U lowers the filled states of the shell that it acts on and raises the empty ones, so these figures depend on its size.", "In reality the 5f states of Np are much changed by spin–orbit coupling and by correlation, which are left out, so their figures are only a rough guide.", "The shares of the highest filled and the lowest empty state are means over any states that are degenerate with them. Those within 0.3 eV can differ, since a flatter band nearby can outweigh that state.", "The rest of the states lies in shells that aren't named, such as most elements' outer s, or in no orbital, as between the atoms. Most metals' empty p shells aren't projected on, so their neighbours' counts and shares take in part of that weight.", "The d shell of Np is wide enough to take in part of the neighbours' states, so its weight in the filled states can be too high.", "These states are calculated without spin–orbit coupling, which would split Rb 4p.", "The remaining notes are on the crystal's structure and ground state.", "The ground state's moments on neptunium are the spins alone, without the orbital moments that spin–orbit coupling brings. The real moments on neptunium, and their order, may be quite different, or they may vanish.", "With spin–orbit coupling a gap in r²SCAN+U is usually too narrow, so it needn't be nearer the real one than the gap without.", "r²SCAN+U can choose the wrong magnetic order, or give one to a crystal that really has none."], "caution": "The crystal's structure or ground state is in some doubt; see the notes after the results.", "values": {"filled_shells": {"Rb 4p": {"electrons_per_atom": 6.0, "centre_eV": -8.1, "lower_mark_eV": -8.2, "upper_mark_eV": -7.9}, "Np 6d": {"electrons_per_atom": 1.3, "centre_eV": -4.22, "lower_mark_eV": -4.7, "upper_mark_eV": -3.6}, "Np 5f": {"electrons_per_atom": 3.4, "centre_eV": -1.83, "lower_mark_eV": -3.7, "upper_mark_eV": 0.0}, "F 2p": {"electrons_per_atom": 5.4, "centre_eV": -3.29, "lower_mark_eV": -4.5, "upper_mark_eV": -2.3}}, "shares_within_0.3_eV_of_the_valence_band_top_percent": {"Np 5f": 79, "F 2p": 20, "the rest": 1}, "shares_within_0.3_eV_of_the_conduction_band_bottom_percent": {"Np 5f": 85, "F 2p": 13, "the rest": 2}, "shares_of_the_highest_filled_state_percent": {"Np 5f": 78, "F 2p": 21, "the rest": 1}, "shares_of_the_lowest_empty_state_percent": {"Np 5f": 89, "F 2p": 9, "the rest": 2}, "other_spins_edge_below_the_valence_band_top_eV": 2.04, "other_spins_edge_above_the_conduction_band_bottom_eV": 0.5, "top_and_bottom_have_opposite_spins": false}, "structure": {"cell": {"a": 7.745, "c": 7.944}, "sites": [["Rb", "3a", 0, 0, 0], ["Np", "3b", 0, 0, 0.5], ["F", "18f", 0.051, 0.2343, 0.6572]], "relaxed_in": "r²SCAN+U (U = 1 eV on Np)", "starting_structure": "a calculated one from the Alexandria database"}, "ground_state": {"method": "r²SCAN+U", "program": "dft", "energy_above_hull_meV_per_atom": 0, "magnetic_order": "ferromagnetic", "kind_of_order_is_decided_in_this_method": false}, "notes_on_the_results": {"notes": ["The highest energy at which Rb 4p holds most of the states is −8.00 eV, and the next band begins 3.10 eV above that.", "The remaining notes are on the crystal's structure and ground state.", "Learned potentials relaxed some other structures of this formula and put them higher, and DFT didn't calculate them, so one may still be lower.", "The magnetic order is undecided, since the lowest states are too close to rank with confidence.", "An order of the f orbitals strains the crystal by up to 2.6% and shifts atoms by up to 0.05 Å, which is averaged out in the structure that is given.", "The electrons with a U may settle in several states, and this is the lowest that a search found in this cell. An order of f orbitals can distort a crystal far more here than it really does."]}, "run_times": {"this_property": ["r²SCAN+U single point with density of states (8 atoms, 5×5×5 k-mesh, 11×11×11 k-mesh for the density of states, spin-polarised): 34 s on 16 vCPUs (AMD EPYC)."]}}